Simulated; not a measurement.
{"film": "amorphous In–Ga–Zn oxide (In:Ga:Zn = 4:2:3)", "defect": "one added H", "method": "Plane-wave PAW DFT in VASP 6.6.1, with the potentials In_d, Ga_d_GW, Zn, O and H, at 450 eV, in a periodic amorphous cell of about 72 metal atoms, made self-consistent at the one k-point (¼, ¼, ¼). Each run begins with a rough one in PBEsol, which in a charged cell gives a BRMIX warning, as it starts from neutral atoms. Every run is a single point at a structure that r²SCAN relaxed in our DFT code, in a cell that a learned potential had quenched. A defect's structure is a minimum from a search about one site. It needn't be the lowest there, nor its charge the stable one. The cell has one defect for about 100 O, and a uniform background cancels any charge. Its O are matched to the perfect film's by the least movement, which also names any vacant site, and a distance from the defect is from the nearest of that site and its H. The O K edge is the absorption of X-rays by one O's 1s electron, in the dipole approximation, as the mean of three polarisations. The cell is made self-consistent, without spin, with a whole 1s electron or half of one taken from that O and from the cell, in the meta-GGA r²SCAN or LAK. With that density held, the empty levels are found at four special k-points. A line's energy is its level, plus the cost in total energy of the whole hole in the same functional, plus one constant for each method, which puts crystalline ZnO's highest peak at 537.6 eV, the median of seven published spectra, which span 1.1 eV. Lines are Gaussians, 1 eV wide at half height, and there are no vibrations or excitations of a second electron. Everything is for 528 to 548 eV. The edge is where the cross-section first reaches 0.25 Mb, the mean energy is weighted by it, and a peak is a maximum that stands out by 3% of the highest. An initial-state shift is the depth of r²SCAN's 1s level with no hole, less the mean in the perfect cell. For that, the levels of the half of the atoms that lie furthest from the defect are aligned with the perfect cell's. The O is the hydroxyl's, or at a vacancy the one within 4 Å whose level the vacancy changes most, up or down. It's compared with the O at the same site of the perfect film. A film's spectrum would be the mean over all its O. The initial-state shifts aren't corrected for the charged defect's periodic images or background. In, Ga and Zn count as bonded to O within 2.65, 2.35 and 2.5 Å, and to H within 2.45, 2.2 and 2.25, and H to O within 1.3.", "film's_making": "The film is modelled by 6 cubic, periodic and stoichiometric cells of 168 atoms, with no surface and no hydrogen of their own. A learned potential cooled each from a melt, at 10 K/ps from 1,900 to 700 K, at no pressure. 2 more of this film's cells were dropped for beginning to crystallise. r²SCAN relaxed the cells to zero pressure, though a cube keeps a shear stress of about 1 GPa, and aged them: it put a vacancy (neutral, and +2) or a proton at each O, or a hydride beside each metal atom, relaxed, undid that and relaxed again, and kept any form that was over 0.04 eV lower with no O–O or metal–metal bond. A wider search can still find lower ones. A sputtered or ALD film isn't made so, and its structure may differ.", "known_errors": "At three sites in r²SCAN with a whole hole, a 3×3×3 mesh in place of the four k-points changed the cross-section by 1% on average, and moved the edge and peaks by at most 0.1 eV, though a faint peak can come or go. No larger cell was tried, and no second code has repeated a spectrum.", "lab_check": "Six measured peaks of crystalline β-Ga₂O₃, In₂O₃ and Mg(OH)₂ were compared with our nearest ones. On the scale that we had fixed beforehand, from the highest peaks of ZnO and MgO, r²SCAN's with a whole hole were 1.0 eV off on average, or 30% of the peaks' spacing, which misses our bar of 15%. That matched different peaks of MgO, so after seeing the spectra we set the scale here on ZnO alone. On it the miss is 0.5 eV (15%) with a whole hole in either functional, which is no fresh test. Half a hole does as well on the oxides, but gives no separate first peak in the hydroxide. The heights weren't checked, and we found no measured spectrum of a film like these or of a defect.", "series": "O K edges: added H atoms in amorphous In–Ga–Zn oxide (In:Ga:Zn = 4:2:3)", "cell": {"name": "cell 5, site 72", "atoms_with_no_defect": "In32 Ga16 Zn24 O96", "side_Å": 12.91, "film's_density_g/cm³": 6.04}, "charge": "+1", "hydrogen_is": "a hydroxyl", "atoms_within_4_Å_of_the_defect_or_described_below,_by_their_numbers_in_this_cell,_xyz_in_Å": "H 168: 0.00 0.00 0.00; O 84: -0.23 -0.80 -0.50; O 91: 1.09 1.03 1.14; Zn 61: -0.46 2.22 0.71; In 26: 2.20 -0.71 0.67; O 116: -1.85 -0.19 1.83; In 11: -2.52 -0.97 -0.05; In 4: -0.54 -0.76 -2.65; O 121: 0.93 -2.07 1.78; O 128: -2.31 0.21 -1.90; In 12: 0.33 -3.02 -0.04; O 80: 0.76 0.69 -3.00; O 82: 3.15 0.59 -0.67; O 167: 0.65 3.14 -0.71; O 152: -2.19 2.57 0.06; In 18: -0.66 -1.49 2.98; O 72: -1.73 -2.95 0.33; O 129: 2.41 -2.42 -0.71; In 23: 2.50 2.50 0.02; Ga 46: -2.40 2.07 -1.68; O 117: -0.05 -2.86 -2.22; In 7: 1.43 1.66 3.16; O 110: -0.23 2.94 2.57", "O": "atom 84", "is": "a hydroxyl's O", "neighbours_(and_how_many_O_each_metal_has)": "In at 2.17 Å (5 O), In at 2.32 Å (6 O), In at 2.34 Å (6 O); H at 0.974 Å", "from_the_defect_Å": 0.97, "in_the_perfect_film": "In at 2.09 Å (5 O), In at 2.21 Å (6 O), In at 2.27 Å (6 O), In at 2.28 Å (6 O)", "moved_from_there_Å": 0.15, "initial-state_shift_in_r²SCAN_eV": 0.54, "of_which_the_change_from_the_perfect_film_eV": 1.25, "absorption_in_the_perfect_film": {"cross-section_in_Mb_at_every_0.5_eV_from_528_eV": {"r²SCAN, whole hole": "0.00 0.00 0.00 0.01 0.04 0.09 0.18 0.33 0.54 0.71 0.76 0.72 0.66 0.65 0.64 0.63 0.64 0.67 0.69 0.75 0.76 0.70 0.66 0.71 0.81 0.76 0.65 0.55 0.44 0.34 0.29 0.29 0.31 0.34 0.35 0.35 0.34 0.33 0.33 0.31 0.29", "r²SCAN, half a hole": "0.00 0.00 0.01 0.03 0.08 0.14 0.25 0.40 0.58 0.71 0.76 0.74 0.73 0.72 0.69 0.71 0.75 0.75 0.78 0.85 0.84 0.79 0.81 0.93 1.01 0.97 0.88 0.72 0.54 0.42 0.38 0.38 0.41 0.41 0.41 0.41 0.40 0.40 0.37 0.35 0.33", "LAK, whole hole": "0.00 0.00 0.00 0.01 0.04 0.10 0.18 0.31 0.51 0.68 0.73 0.71 0.67 0.66 0.65 0.63 0.63 0.64 0.66 0.70 0.71 0.67 0.64 0.68 0.76 0.74 0.66 0.57 0.44 0.34 0.29 0.29 0.31 0.34 0.34 0.33 0.33 0.33 0.32 0.30 0.29"}, "peaks_in_eV_(and_Mb)": {"r²SCAN, whole hole": "533.0 (0.76), 537.8 (0.77), 540.1 (0.81), 545.2 (0.35)", "r²SCAN, half a hole": "533.0 (0.76), 537.7 (0.86), 540.0 (1.01), 545.1 (0.41)", "LAK, whole hole": "533.1 (0.74), 537.8 (0.72), 540.1 (0.77), 544.8 (0.35)"}, "edge_eV": {"r²SCAN, whole hole": 531.26, "r²SCAN, half a hole": 531.02, "LAK, whole hole": 531.29}, "mean_energy_eV": {"r²SCAN, whole hole": 538.41, "r²SCAN, half a hole": 538.57, "LAK, whole hole": 538.42}}, "absorption_with_the_defect": {"cross-section_in_Mb_at_every_0.5_eV_from_528_eV": {"r²SCAN, whole hole": "0.00 0.00 0.00 0.00 0.00 0.00 0.00 0.00 0.02 0.06 0.17 0.39 0.71 0.94 0.94 0.75 0.61 0.66 0.72 0.73 0.86 1.15 1.28 1.07 0.80 0.66 0.63 0.67 0.70 0.64 0.54 0.47 0.42 0.39 0.35 0.33 0.34 0.38 0.37 0.35 0.34", "r²SCAN, half a hole": "0.00 0.00 0.00 0.00 0.00 0.00 0.00 0.02 0.04 0.10 0.19 0.36 0.55 0.70 0.74 0.64 0.61 0.66 0.65 0.66 0.74 0.90 1.10 1.20 1.13 0.98 0.93 1.01 1.01 0.90 0.77 0.65 0.56 0.48 0.42 0.43 0.47 0.48 0.45 0.42 0.40", "LAK, whole hole": "0.00 0.00 0.00 0.00 0.00 0.00 0.00 0.00 0.02 0.05 0.15 0.34 0.65 0.92 0.97 0.82 0.64 0.66 0.74 0.73 0.81 1.07 1.24 1.07 0.79 0.64 0.60 0.62 0.66 0.64 0.57 0.51 0.45 0.40 0.36 0.32 0.32 0.36 0.37 0.34 0.33"}, "peaks_in_eV_(and_Mb)": {"r²SCAN, whole hole": "534.7 (0.97), 538.9 (1.28), 541.9 (0.70), 546.6 (0.38)", "r²SCAN, half a hole": "534.8 (0.75), 539.5 (1.20), 541.7 (1.03), 546.3 (0.48)", "LAK, whole hole": "534.9 (0.98), 539.0 (1.24), 542.1 (0.66), 546.8 (0.37)"}, "edge_eV": {"r²SCAN, whole hole": 533.21, "r²SCAN, half a hole": 533.2, "LAK, whole hole": 533.29}, "mean_energy_eV": {"r²SCAN, whole hole": 539.51, "r²SCAN, half a hole": 540.14, "LAK, whole hole": 539.53}}, "change_from_the_perfect_film_eV": {"edge": {"r²SCAN, whole hole": 1.94, "r²SCAN, half a hole": 2.18, "LAK, whole hole": 2.0}, "mean energy": {"r²SCAN, whole hole": 1.1, "r²SCAN, half a hole": 1.58, "LAK, whole hole": 1.11}}, "run_times": ["r²SCAN ground state, with core levels and field gradients, in VASP, 2 runs (168 to 169 atoms): 600 to 657 s each on 16 vCPUs (AMD EPYC, Intel Xeon).", "r²SCAN single point with a core hole, and its absorption at that density, in VASP, 2 runs (168 to 169 atoms): 1,850 to 2,311 s each on 16 vCPUs (AMD EPYC).", "r²SCAN single point with half a core hole, and its absorption at that density, in VASP, 2 runs (168 to 169 atoms): 2,448 to 2,993 s each on 16 vCPUs (AMD EPYC).", "LAK single point with a core hole, and its absorption at that density, in VASP, 2 runs (168 to 169 atoms): 1,916 to 2,454 s each on 16 vCPUs (Intel Xeon).", "LAK ground state, with core levels and field gradients, in VASP, 2 runs (168 to 169 atoms): 897 to 1,053 s each on 16 vCPUs (AMD EPYC)."]}